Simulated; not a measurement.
{"series": "Core levels of the products of the adsorption of SiMe2Cl2 on monoclinic HfO₂(-111)", "what_changes": "how the surface is ended", "about": "These values are gathered from the members' own records, and the series may have further members that aren't given here. A pair of members is compared in the methods that have both. The methods disagree on it if two put it in opposite orders, each by more than any stated margin, and it's otherwise too close to tell if one is within that margin. Signs are counted likewise. A percentage is null where the mean size is within the margin. Agreement between methods doesn't show that they're right.", "quantities": [{"quantity": "Si 2p3/2 binding energy from the clean face's vacuum level, in eV", "methods_and_checks": ["Plane-wave PAW DFT in VASP 6.6.1, as the difference of total energies with and without a core hole, corrected on a surface for the hole's periodic images. Each functional takes the same structure, which r²SCAN+rVV10 in our DFT code relaxed, mostly from a learned potential's proposal. Each element's binding energies are tied to one measured line, so the functionals' agreement on their size shows little, and it's their changes between members that test them. The runs have a frozen core, and on our test molecules r²SCAN's 2p shifts of Al, Si, P and S were on average 6 to 7% larger than all-electron PySCF's, by up to 0.6 eV, and some metals' were off by as large a share or more. A small shift whose initial- and final-state parts nearly cancel can be off by a larger one. A member with unlike atoms of an element gives the sort that its note names. Unless the quantity names an element, that atom can be of another element from one member to the next, as the one that binds comes first. Outside metals each face has its own zero, its vacuum level, so a change of binding energy between faces includes that of their potentials, and spectra wouldn't show it as it stands. Members can differ in their site and coverage, and their own records have the known errors."], "members": [{"member": "bare monoclinic HfO₂(-111)", "note": "2p3/2 of Si in C2H6ClSi, bonded to 2 C and Cl, and to O of the surface; its sort is unchecked against measurements", "r²SCAN": 107.22, "HSE06": 107.29, "PBEsol": 107.12}, {"member": "hydroxylated monoclinic HfO₂(-111), with 2.3 terminal OH and 2.3 bridging OH per nm²", "note": "2p3/2 of Si in C2H6ClSi, bonded to 2 C and Cl, and to O of the surface; its sort is unchecked against measurements", "r²SCAN": 106.63, "HSE06": 106.7, "PBEsol": 106.54}], "agreement": {"margin": 0.1, "all methods": {"on_each_member's_sign": {"agree": 2, "disagree": 0}, "on_each_pair's_order": {"agree": 1, "disagree": 0}}, "HSE06 against r²SCAN": {"on_each_member's_sign": {"agree": 2, "disagree": 0}, "on_each_pair's_order": {"agree": 1, "disagree": 0}, "mean_difference": 0.07, "mean_absolute_difference_as_percent_of_the_mean_size": 0.1, "mean_absolute_difference_in_changes_between_members_as_percent_of_their_mean_size": 0.0}, "PBEsol against r²SCAN": {"on_each_member's_sign": {"agree": 2, "disagree": 0}, "on_each_pair's_order": {"agree": 1, "disagree": 0}, "mean_difference": -0.095, "mean_absolute_difference_as_percent_of_the_mean_size": 0.1, "mean_absolute_difference_in_changes_between_members_as_percent_of_their_mean_size": 1.7}}}, {"quantity": "shift from free SiMe2Cl2's Si bonded to 2 C and 2 Cl, in eV", "methods_and_checks": ["Plane-wave PAW DFT in VASP 6.6.1, as the difference of total energies with and without a core hole, corrected on a surface for the hole's periodic images. Each functional takes the same structure, which r²SCAN+rVV10 in our DFT code relaxed, mostly from a learned potential's proposal. Each element's binding energies are tied to one measured line, so the functionals' agreement on their size shows little, and it's their changes between members that test them. The runs have a frozen core, and on our test molecules r²SCAN's 2p shifts of Al, Si, P and S were on average 6 to 7% larger than all-electron PySCF's, by up to 0.6 eV, and some metals' were off by as large a share or more. A small shift whose initial- and final-state parts nearly cancel can be off by a larger one. A member with unlike atoms of an element gives the sort that its note names. Unless the quantity names an element, that atom can be of another element from one member to the next, as the one that binds comes first. Outside metals each face has its own zero, its vacuum level, so a change of binding energy between faces includes that of their potentials, and spectra wouldn't show it as it stands. Members can differ in their site and coverage, and their own records have the known errors."], "members": [{"member": "bare monoclinic HfO₂(-111)", "note": "2p3/2 of Si in C2H6ClSi, bonded to 2 C and Cl, and to O of the surface; counted from free SiMe2Cl2's Si bonded to 2 C and 2 Cl; its sort is unchecked against measurements", "r²SCAN": -0.84, "HSE06": -0.82, "PBEsol": -0.87}, {"member": "hydroxylated monoclinic HfO₂(-111), with 2.3 terminal OH and 2.3 bridging OH per nm²", "note": "2p3/2 of Si in C2H6ClSi, bonded to 2 C and Cl, and to O of the surface; counted from free SiMe2Cl2's Si bonded to 2 C and 2 Cl; its sort is unchecked against measurements", "r²SCAN": -1.43, "HSE06": -1.42, "PBEsol": -1.44}], "agreement": {"margin": 0.1, "all methods": {"on_each_member's_sign": {"agree": 2, "disagree": 0}, "on_each_pair's_order": {"agree": 1, "disagree": 0}}, "HSE06 against r²SCAN": {"on_each_member's_sign": {"agree": 2, "disagree": 0}, "on_each_pair's_order": {"agree": 1, "disagree": 0}, "mean_difference": 0.015, "mean_absolute_difference_as_percent_of_the_mean_size": 1.3, "mean_absolute_difference_in_changes_between_members_as_percent_of_their_mean_size": 1.7}, "PBEsol against r²SCAN": {"on_each_member's_sign": {"agree": 2, "disagree": 0}, "on_each_pair's_order": {"agree": 1, "disagree": 0}, "mean_difference": -0.02, "mean_absolute_difference_as_percent_of_the_mean_size": 1.8, "mean_absolute_difference_in_changes_between_members_as_percent_of_their_mean_size": 3.4}}}, {"quantity": "Cl 2p3/2 binding energy from the clean face's vacuum level, in eV", "methods_and_checks": ["Plane-wave PAW DFT in VASP 6.6.1, as the difference of total energies with and without a core hole, corrected on a surface for the hole's periodic images. Each functional takes the same structure, which r²SCAN+rVV10 in our DFT code relaxed, mostly from a learned potential's proposal. Each element's binding energies are tied to one measured line, so the functionals' agreement on their size shows little, and it's their changes between members that test them. The runs have a frozen core, and on our test molecules r²SCAN's 2p shifts of Al, Si, P and S were on average 6 to 7% larger than all-electron PySCF's, by up to 0.6 eV, and some metals' were off by as large a share or more. A small shift whose initial- and final-state parts nearly cancel can be off by a larger one. A member with unlike atoms of an element gives the sort that its note names. Unless the quantity names an element, that atom can be of another element from one member to the next, as the one that binds comes first. Outside metals each face has its own zero, its vacuum level, so a change of binding energy between faces includes that of their potentials, and spectra wouldn't show it as it stands. Members can differ in their site and coverage, and their own records have the known errors."], "members": [{"member": "bare monoclinic HfO₂(-111)", "note": "2p3/2 of Cl, bonded to 2 Hf of the surface; its sort is unchecked against measurements", "r²SCAN": 203.57, "HSE06": 203.56, "PBEsol": 203.63}, {"member": "hydroxylated monoclinic HfO₂(-111), with 2.3 terminal OH and 2.3 bridging OH per nm²", "note": "2p3/2 of Cl, bonded to Hf of the surface; its sort is unchecked against measurements", "r²SCAN": 202.91, "HSE06": 202.9, "PBEsol": 202.98}], "agreement": {"margin": 0.1, "all methods": {"on_each_member's_sign": {"agree": 2, "disagree": 0}, "on_each_pair's_order": {"agree": 1, "disagree": 0}}, "HSE06 against r²SCAN": {"on_each_member's_sign": {"agree": 2, "disagree": 0}, "on_each_pair's_order": {"agree": 1, "disagree": 0}, "mean_difference": -0.01, "mean_absolute_difference_as_percent_of_the_mean_size": 0.0, "mean_absolute_difference_in_changes_between_members_as_percent_of_their_mean_size": 0.0}, "PBEsol against r²SCAN": {"on_each_member's_sign": {"agree": 2, "disagree": 0}, "on_each_pair's_order": {"agree": 1, "disagree": 0}, "mean_difference": 0.065, "mean_absolute_difference_as_percent_of_the_mean_size": 0.0, "mean_absolute_difference_in_changes_between_members_as_percent_of_their_mean_size": 1.5}}}, {"quantity": "shift from free SiMe2Cl2's Cl bonded to Si, in eV", "methods_and_checks": ["Plane-wave PAW DFT in VASP 6.6.1, as the difference of total energies with and without a core hole, corrected on a surface for the hole's periodic images. Each functional takes the same structure, which r²SCAN+rVV10 in our DFT code relaxed, mostly from a learned potential's proposal. Each element's binding energies are tied to one measured line, so the functionals' agreement on their size shows little, and it's their changes between members that test them. The runs have a frozen core, and on our test molecules r²SCAN's 2p shifts of Al, Si, P and S were on average 6 to 7% larger than all-electron PySCF's, by up to 0.6 eV, and some metals' were off by as large a share or more. A small shift whose initial- and final-state parts nearly cancel can be off by a larger one. A member with unlike atoms of an element gives the sort that its note names. Unless the quantity names an element, that atom can be of another element from one member to the next, as the one that binds comes first. Outside metals each face has its own zero, its vacuum level, so a change of binding energy between faces includes that of their potentials, and spectra wouldn't show it as it stands. Members can differ in their site and coverage, and their own records have the known errors."], "members": [{"member": "bare monoclinic HfO₂(-111)", "note": "2p3/2 of Cl, bonded to 2 Hf of the surface; counted from free SiMe2Cl2's Cl bonded to Si; its sort is unchecked against measurements", "r²SCAN": -2.25, "HSE06": -2.24, "PBEsol": -2.18}, {"member": "hydroxylated monoclinic HfO₂(-111), with 2.3 terminal OH and 2.3 bridging OH per nm²", "note": "2p3/2 of Cl, bonded to Hf of the surface; counted from free SiMe2Cl2's Cl bonded to Si; its sort is unchecked against measurements", "r²SCAN": -2.91, "HSE06": -2.91, "PBEsol": -2.83}], "agreement": {"margin": 0.1, "all methods": {"on_each_member's_sign": {"agree": 2, "disagree": 0}, "on_each_pair's_order": {"agree": 1, "disagree": 0}}, "HSE06 against r²SCAN": {"on_each_member's_sign": {"agree": 2, "disagree": 0}, "on_each_pair's_order": {"agree": 1, "disagree": 0}, "mean_difference": 0.005, "mean_absolute_difference_as_percent_of_the_mean_size": 0.2, "mean_absolute_difference_in_changes_between_members_as_percent_of_their_mean_size": 1.5}, "PBEsol against r²SCAN": {"on_each_member's_sign": {"agree": 2, "disagree": 0}, "on_each_pair's_order": {"agree": 1, "disagree": 0}, "mean_difference": 0.075, "mean_absolute_difference_as_percent_of_the_mean_size": 2.9, "mean_absolute_difference_in_changes_between_members_as_percent_of_their_mean_size": 1.5}}}, {"quantity": "C 1s binding energy from the clean face's vacuum level, in eV", "methods_and_checks": ["Plane-wave PAW DFT in VASP 6.6.1, as the difference of total energies with and without a core hole, corrected on a surface for the hole's periodic images. Each functional takes the same structure, which r²SCAN+rVV10 in our DFT code relaxed, mostly from a learned potential's proposal. Each element's binding energies are tied to one measured line, so the functionals' agreement on their size shows little, and it's their changes between members that test them. The runs have a frozen core, and on our test molecules r²SCAN's 2p shifts of Al, Si, P and S were on average 6 to 7% larger than all-electron PySCF's, by up to 0.6 eV, and some metals' were off by as large a share or more. A small shift whose initial- and final-state parts nearly cancel can be off by a larger one. A member with unlike atoms of an element gives the sort that its note names. Unless the quantity names an element, that atom can be of another element from one member to the next, as the one that binds comes first. Outside metals each face has its own zero, its vacuum level, so a change of binding energy between faces includes that of their potentials, and spectra wouldn't show it as it stands. Members can differ in their site and coverage, and their own records have the known errors."], "members": [{"member": "bare monoclinic HfO₂(-111)", "note": "1s of C in C2H6ClSi, bonded to 3 H and Si; its sort is unchecked against measurements", "r²SCAN": 289.77, "HSE06": 289.82, "PBEsol": 289.8}, {"member": "hydroxylated monoclinic HfO₂(-111), with 2.3 terminal OH and 2.3 bridging OH per nm²", "note": "1s of C in C2H6ClSi, bonded to 3 H and Si; its sort is unchecked against measurements", "r²SCAN": 289.17, "HSE06": 289.21, "PBEsol": 289.23}], "agreement": {"margin": 0.1, "all methods": {"on_each_member's_sign": {"agree": 2, "disagree": 0}, "on_each_pair's_order": {"agree": 1, "disagree": 0}}, "HSE06 against r²SCAN": {"on_each_member's_sign": {"agree": 2, "disagree": 0}, "on_each_pair's_order": {"agree": 1, "disagree": 0}, "mean_difference": 0.045, "mean_absolute_difference_as_percent_of_the_mean_size": 0.0, "mean_absolute_difference_in_changes_between_members_as_percent_of_their_mean_size": 1.7}, "PBEsol against r²SCAN": {"on_each_member's_sign": {"agree": 2, "disagree": 0}, "on_each_pair's_order": {"agree": 1, "disagree": 0}, "mean_difference": 0.045, "mean_absolute_difference_as_percent_of_the_mean_size": 0.0, "mean_absolute_difference_in_changes_between_members_as_percent_of_their_mean_size": 5.0}}}, {"quantity": "shift from free SiMe2Cl2's C bonded to 3 H and Si, in eV", "methods_and_checks": ["Plane-wave PAW DFT in VASP 6.6.1, as the difference of total energies with and without a core hole, corrected on a surface for the hole's periodic images. Each functional takes the same structure, which r²SCAN+rVV10 in our DFT code relaxed, mostly from a learned potential's proposal. Each element's binding energies are tied to one measured line, so the functionals' agreement on their size shows little, and it's their changes between members that test them. The runs have a frozen core, and on our test molecules r²SCAN's 2p shifts of Al, Si, P and S were on average 6 to 7% larger than all-electron PySCF's, by up to 0.6 eV, and some metals' were off by as large a share or more. A small shift whose initial- and final-state parts nearly cancel can be off by a larger one. A member with unlike atoms of an element gives the sort that its note names. Unless the quantity names an element, that atom can be of another element from one member to the next, as the one that binds comes first. Outside metals each face has its own zero, its vacuum level, so a change of binding energy between faces includes that of their potentials, and spectra wouldn't show it as it stands. Members can differ in their site and coverage, and their own records have the known errors."], "members": [{"member": "bare monoclinic HfO₂(-111)", "note": "1s of C in C2H6ClSi, bonded to 3 H and Si; counted from free SiMe2Cl2's C bonded to 3 H and Si; its sort is unchecked against measurements", "r²SCAN": -0.75, "HSE06": -0.74, "PBEsol": -0.77}, {"member": "hydroxylated monoclinic HfO₂(-111), with 2.3 terminal OH and 2.3 bridging OH per nm²", "note": "1s of C in C2H6ClSi, bonded to 3 H and Si; counted from free SiMe2Cl2's C bonded to 3 H and Si; its sort is unchecked against measurements", "r²SCAN": -1.35, "HSE06": -1.34, "PBEsol": -1.34}], "agreement": {"margin": 0.1, "all methods": {"on_each_member's_sign": {"agree": 2, "disagree": 0}, "on_each_pair's_order": {"agree": 1, "disagree": 0}}, "HSE06 against r²SCAN": {"on_each_member's_sign": {"agree": 2, "disagree": 0}, "on_each_pair's_order": {"agree": 1, "disagree": 0}, "mean_difference": 0.01, "mean_absolute_difference_as_percent_of_the_mean_size": 1.0, "mean_absolute_difference_in_changes_between_members_as_percent_of_their_mean_size": 0.0}, "PBEsol against r²SCAN": {"on_each_member's_sign": {"agree": 2, "disagree": 0}, "on_each_pair's_order": {"agree": 1, "disagree": 0}, "mean_difference": -0.005, "mean_absolute_difference_as_percent_of_the_mean_size": 1.4, "mean_absolute_difference_in_changes_between_members_as_percent_of_their_mean_size": 5.0}}}, {"quantity": "shift from the substrate's own line, of a surface atom that the species has changed, in eV", "methods_and_checks": ["Plane-wave PAW DFT in VASP 6.6.1, as the difference of total energies with and without a core hole, corrected on a surface for the hole's periodic images. Each functional takes the same structure, which r²SCAN+rVV10 in our DFT code relaxed, mostly from a learned potential's proposal. Each element's binding energies are tied to one measured line, so the functionals' agreement on their size shows little, and it's their changes between members that test them. The runs have a frozen core, and on our test molecules r²SCAN's 2p shifts of Al, Si, P and S were on average 6 to 7% larger than all-electron PySCF's, by up to 0.6 eV, and some metals' were off by as large a share or more. A small shift whose initial- and final-state parts nearly cancel can be off by a larger one. A member with unlike atoms of an element gives the sort that its note names. Unless the quantity names an element, that atom can be of another element from one member to the next, as the one that binds comes first. Outside metals each face has its own zero, its vacuum level, so a change of binding energy between faces includes that of their potentials, and spectra wouldn't show it as it stands. Members can differ in their site and coverage, and their own records have the known errors."], "members": [{"member": "bare monoclinic HfO₂(-111)", "note": "4f7/2 of surface Hf bonded to 6 O, and to Cl of the species; its sort is unchecked against measurements", "r²SCAN": 0.14, "HSE06": 0.15, "PBEsol": 0.13}, {"member": "hydroxylated monoclinic HfO₂(-111), with 2.3 terminal OH and 2.3 bridging OH per nm²", "note": "4f7/2 of surface Hf bonded to 6 O, and to Cl of the species; its sort is unchecked against measurements", "r²SCAN": 0.09, "HSE06": 0.1, "PBEsol": 0.08}], "agreement": {"margin": 0.1, "all methods": {"on_each_member's_sign": {"agree": 1, "disagree": 0, "too_close_to_tell": 1}, "on_each_pair's_order": {"agree": 0, "disagree": 0, "too_close_to_tell": 1}}, "HSE06 against r²SCAN": {"on_each_member's_sign": {"agree": 1, "disagree": 0, "too_close_to_tell": 1}, "on_each_pair's_order": {"agree": 0, "disagree": 0, "too_close_to_tell": 1}, "mean_difference": 0.01, "mean_absolute_difference_as_percent_of_the_mean_size": 8.7, "mean_absolute_difference_in_changes_between_members_as_percent_of_their_mean_size": null}, "PBEsol against r²SCAN": {"on_each_member's_sign": {"agree": 1, "disagree": 0, "too_close_to_tell": 1}, "on_each_pair's_order": {"agree": 0, "disagree": 0, "too_close_to_tell": 1}, "mean_difference": -0.01, "mean_absolute_difference_as_percent_of_the_mean_size": 8.7, "mean_absolute_difference_in_changes_between_members_as_percent_of_their_mean_size": null}}}]}